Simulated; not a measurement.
{"formula": "K2NaBiBr6", "space_group": "P2_1/c", "property": "refractive index and optical absorption", "method": {"name": "r²SCAN with spin–orbit coupling, by independent particles, with the shift that would give HSE06's gap without the coupling, and without excitons, local fields or phonons", "program": "dft", "known_error": "In our tests it missed 15 measured gaps of compounds of Tl, Pb or Bi by 0.4 eV on average, mostly too low, and eight refractive indices were 4% too high."}, "notes": ["Each transition is smeared by 0.1 eV, which limits how well an onset is placed.", "The remaining notes are on the crystal's structure and ground state.", "Without spin–orbit coupling, the gap in r²SCAN+rVV10 of a compound of Pb, Bi or Po can be far wider than the real one, as it is in PbTe and Bi₂Te₃.", "With spin–orbit coupling a gap in r²SCAN+rVV10 is usually too narrow, so it needn't be nearer the real one than the gap without."], "values": {"refractive_index_at_long_wavelengths": 1.97, "electronic_permittivity": 3.88, "refractive_index_at_589_nm": 2.09, "birefringence_at_long_wavelengths": 0.01, "birefringence_at_589_nm": 0.01, "abbe_number": 9.4, "onset_of_direct_absorption_at_1_per_μm_eV": 3.3, "onset_above_band_gap_eV": 0.01, "onset_of_direct_absorption_at_10_per_μm_eV": 3.32, "direct_absorption_at_589_nm_per_μm": 0, "efficiency_of_an_ideal_solar_cell_0.5_μm_thick_by_direct_absorption_percent": 2.3}, "structure": {"cell": {"a": 7.415, "b": 8.083, "c": 13.059, "beta": 123.66}, "sites": [["K", "4e", 0.2111, 0.094, 0.7483], ["Na", "2a", 0, 0, 0], ["Bi", "2d", 0.5, 0, 0.5], ["Br", "4e", 0.1252, 0.185, 0.4431], ["Br", "4e", 0.267, 0.6943, 0.4428], ["Br", "4e", 0.3714, 0.0309, 0.2504]], "relaxed_in": "r²SCAN+rVV10", "starting_structure": "a calculated one from the Alexandria database"}, "ground_state": {"method": "r²SCAN+rVV10", "program": "dft", "energy_above_hull_meV_per_atom": 12, "magnetic_order": "none"}, "notes_on_the_results": {"notes": ["Every transition is moved up by 0.43 eV, which without the coupling would make the least direct gap 4.32 eV, as in HSE06. The coupling narrows r²SCAN's least direct gap by 1.03 eV, to 2.87 eV, which the shift makes 3.30 eV. It narrows r²SCAN's band gap by 0.95 eV, and the same change turns the 4.23 eV in HSE06 into 3.29 eV.", "Up to 10 eV, the mean ε₂, smoothed by 0.1 eV, has 5 peaks, of which the lowest in energy and the most prominent are 4.9 at 3.5 eV, 3.5 at 4.4 eV, 3.9 at 5.2 eV and 4.4 at 6.1 eV.", "Without the coupling, by the same functional and shift, absorption would reach 1 per μm at 4.32 eV, which is 0.09 eV above its band gap of 4.23 eV; the index at 589 nm would be 2.01; the Abbe number would be 16.4; a film's efficiency would be 0.0%.", "The remaining notes are on the crystal's structure and ground state.", "An estimate puts this formula's other structure higher. It rests on a stored DFT result in the DFT code's r²SCAN, shifted by a fit to the scale of the DFT code's r²SCAN+rVV10. Only the shift depends on a structure that a learned potential relaxed."]}, "run_times": {"this_property": ["r²SCAN single point (20 atoms, 18 k-points): 20 s on 4 vCPUs (Intel Xeon).", "r²SCAN single point (20 atoms, 75 k-points): 12 s on 16 vCPUs (Intel Xeon).", "r²SCAN single point with band energies, 3 runs (20 atoms, 18 k-points): from 8 s (bands at 15 k-points) to 36 s (bands at 70 k-points) on 16 vCPUs (Intel Xeon), summing to 73 s.", "r²SCAN single point with band energies, 2 runs (20 atoms, 18 k-points, bands at 8 k-points): 25 to 27 s each on 4 vCPUs (Intel Xeon).", "HSE06 single point with band energies (20 atoms, 8 k-points, bands at 6 k-points): 52 s on 16 vCPUs (Intel Xeon).", "r²SCAN+SOC single point with band energies (20 atoms, 18 k-points, with a search for the band edges over many further k-points): 37 s on 16 vCPUs (Intel Xeon).", "r²SCAN+SOC single point with independent-particle optics (20 atoms, 36 k-points, 288-point k-mesh for the optics, 392 bands): 16 min on 16 vCPUs (Intel Xeon).", "r²SCAN single point with independent-particle optics (20 atoms, 36 k-points, 288-point k-mesh for the optics, 196 bands): 36 s on 16 vCPUs (AMD EPYC).", "r²SCAN single point with independent-particle optics (20 atoms, 24 k-points, 12-point k-mesh for the optics, 196 bands, k·p interpolation between the k-points): 2.8 min on 4 vCPUs (Intel Xeon).", "Together these used 5.4 vCPU-hours."]}}